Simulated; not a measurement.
{"formula": "W3Se2S4", "space_group": "P3m1", "property": "relaxed structure and formation energy", "method": {"name": "r²SCAN+rVV10", "program": "our DFT code", "known_error": "On layered crystals in our tests, it missed measured formation enthalpies by 0.08 eV per atom and volumes by 1.9% on average. Its competing phases and elements may have used any of our builds. Put on one zero, their energies agreed within 0.13 meV per atom in nine of ten, but about one magnetic run in fifty ended in another state."}, "notes": ["A learned potential took the relaxation's first steps, and DFT finished it. No distortion of lower symmetry was looked for, except any that an order of spins or orbitals brings, so the crystal may be unstable against one.", "The values with spin–orbit coupling rest on a further run, with no atom moved. All the others leave it out. In our tests on six compounds, our DFT code and VASP differed by 0.01 eV per atom on average in the coupling's effect on the formation energy.", "The hull is built from a list of measured and predicted phases of these elements, in the same method. Most of those were relaxed by a learned potential and then loosely by DFT, which in a few left the potential's cell as it was.", "In our tests the cohesive energies of 22 transition metals missed by 0.4 eV per atom on average, and a compound carries its elements' errors in proportion.", "A label such as W1 counts that element's sites, in the structure's order.", "The formation energy is relative to bcc W, trigonal Se and orthorhombic S₈.", "With spin–orbit coupling a gap in r²SCAN+rVV10 is usually too narrow, so it needn't be nearer the real one than the gap without."], "caution": "Some of these results are doubtful; see the notes after them.", "values": {"formation_energy_eV_per_atom": -0.796, "energy_above_hull_meV_per_atom": 20, "cohesive_energy_eV_per_atom": 5.56, "band_gap_eV": 1.05, "gap_is_direct": false, "least_direct_gap_eV": 1.07, "density_g_per_cm3": 7.93, "volume_Å3_per_atom": 19.5, "magnetic_order": "none", "formation_energy_with_spin_orbit_eV_per_atom": -0.771, "band_gap_with_spin_orbit_eV": 0.82, "least_direct_gap_with_spin_orbit_eV": 0.82, "dimensions_of_bonding": 2, "is_polar": true, "nearest_neighbours_Å": {"W–S": 2.42, "W–Se": 2.51}, "neighbours": {"W1": "6 Se at 2.51 Å and 6 W at 3.21 Å [WSe₆ trigonal prism]", "W2 and W3": "6 S at 2.42 Å and 6 W at 3.21 Å [WS₆ trigonal prism]", "Se1 and Se2": "3 W at 2.51 Å", "S1, S2, S3 and S4": "3 W at 2.42 Å"}, "lowest_mixture_of_other_formulas": [{"formula": "WS2", "space_group": "P6_3/mmc", "share_of_atoms": 0.667, "formation_energy_eV_per_atom": -0.916, "structure_is_from": "the Materials Project"}, {"formula": "WSe2", "space_group": "P6_3/mmc", "share_of_atoms": 0.333, "formation_energy_eV_per_atom": -0.614, "structure_is_from": "the Materials Project"}], "energy_above_that_mixture_meV_per_atom": 20}, "structure": {"cell": {"a": 3.21, "c": 19.662}, "sites": [["W", "1a", 0, 0, 0], ["W", "1a", 0, 0, 0.3569], ["W", "1b", "1/3", "2/3", 0.6729], ["Se", "1b", "1/3", "2/3", 0.0864], ["Se", "1b", "1/3", "2/3", 0.9136], ["S", "1a", 0, 0, 0.5941], ["S", "1a", 0, 0, 0.7517], ["S", "1b", "1/3", "2/3", 0.2781], ["S", "1b", "1/3", "2/3", 0.4357]], "relaxed_in": "r²SCAN+rVV10", "before_relaxation": {"source": "a calculated one from the Alexandria database", "space_group": "P3m1", "cell": {"a": 3.232, "c": 21.755}, "sites": [["W", "1a", 0, 0, 0], ["W", "1a", 0, 0, 0.3524], ["W", "1b", "1/3", "2/3", 0.6711], ["Se", "1b", "1/3", "2/3", 0.0789], ["Se", "1b", "1/3", "2/3", 0.9211], ["S", "1a", 0, 0, 0.5995], ["S", "1a", 0, 0, 0.7427], ["S", "1b", "1/3", "2/3", 0.2808], ["S", "1b", "1/3", "2/3", 0.424]]}}, "notes_on_the_results": {"notes": ["In a separate calculation of its elastic constants at 0 K, a strain lowered the structure's energy, so it came out mechanically unstable. These values are for it undistorted.", "Through its 6 Se, W1 shares edges with 6 W. Through their 6 S, W2 and W3 each share edges with 6 W.", "The strongest bonds, judged by their lengths, form layers, and the shortest contact between those is S–S at 3.63 Å.", "No moments survive from a start with parallel spins.", "The band gap is indirect, from A to K. The least direct gap lies at H.", "At its size, the gap in r²SCAN+rVV10 is typically 20 to 40% too narrow, by our tests, and can be under half the real one."]}, "run_times": {"relaxation_and_ground_state": ["The learned potential PET-MAD, first guess at the structure, which DFT may not use (9 atoms): 12 s on 4 vCPUs (AMD EPYC).", "Our DFT code, r²SCAN+rVV10 single point, 2 runs (9 atoms): 7 s (36 k-points) and 14 s (98 k-points, spin-polarised) on 4 vCPUs (AMD EPYC).", "Our DFT code, r²SCAN+rVV10 relaxation (9 atoms, 98 k-points, 7 steps): 22 s on 4 vCPUs (AMD EPYC).", "Our DFT code, r²SCAN+rVV10 relaxation (9 atoms, 288 k-points, 2 steps): 8 s on 16 vCPUs (AMD EPYC).", "Our DFT code, r²SCAN+rVV10 single point with band energies, 2 runs (9 atoms, 98 k-points): 10 s (bands at 15 k-points) and 17 s (bands at 72 k-points) on 4 vCPUs (AMD EPYC).", "Our DFT code, r²SCAN+rVV10+SOC single point with band energies, 2 runs (9 atoms, 36 k-points): 8 s (with a search for the band edges over many further k-points) and 11 s (bands at 11 k-points) on 16 vCPUs (AMD EPYC).", "Together these used 13 vCPU-minutes."]}}